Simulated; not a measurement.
{"material": "amorphous SiO₂/largely crystalline HfO₂ with an oxide layer of 75% Gd and 25% Ba", "family": "dipole layers between amorphous silica and largely crystalline hafnia", "design": {"dopant": "Ba", "codopant": "Gd", "share": 75}, "added_cations_1e14_per_cm2": {"Ba": 1.81, "Gd": 5.44}, "method": "Learned potentials made this structure. NEP89 quenched the two films, and PET-MAD relaxed them, and then, with every mass set to 25 u, melted the middle of the stack at 5000 K, held it at 3200 K for 4.5 ps, cooled it to 1400 K in 9 ps and then to 100 K, and relaxed it. r²SCAN in VASP at 420 eV (PAW, Γ point, dipole correction) then relaxed it for up to 12 steps, towards 0.12 eV/Å. Atoms tagged 0 stayed where the potentials put them, and those tagged 2 moved as one body. A threshold shift is the vacuum step of a blank, which is the same stack with a layer of HfO₂, less this stack's. The learned potential is poor for open 4f shells, so it melted Y in place of Gd, and only the DFT relaxation tells the two apart. There Gd is trivalent, with its 4f electrons held in the core, so their levels are left out of the gap. Our DFT code has no PAW file of Eu, Gd or Yb with 4f in the core, so VASP calculated these cells. The undoped ones are our DFT code's.", "check_against_measurements": "This method missed its check: for six elements, differences between mean shifts were 0.32 V off, where 0.25 was allowed and predicting no change gives 0.44. That supports a large change's direction, and not its size. The other quantities are unchecked. No measured shift was compared for Ba. Measured with Gd alone, in other stacks: about −0.35 V from a cap of unknown dose, though +0.11 V without the gate's silicon overlayer (Caraveo-Frescas et al., Applied Physics Letters, 2012).", "limits": "There is no silicon channel, gate metal or fixed charge, and the layer was put at the interface by hand. The potentials have no explicit long-range electrostatics. PET-MAD's energies favour large dipoles more than r²SCAN's do, so it probably exaggerates differences between layers. The slab's free faces can set its gap. The melt's height is fixed by an assumed volume for each oxide, which the added thickness mostly repeats.", "note": "This is one small glass. Its step scatters from glass to glass by 0.6 to 1.2 V, depending on the layer, so only the mean of many is a prediction. A state's shares are of its weight inside VASP's PAW spheres, and another division would give other shares.", "zero_of_the_shifts": "The blank only adds HfO₂ to HfO₂, which should shift nothing, yet its vacuum step lies 0.26 ± 0.05 V from that of the stack with no layer, for an unknown cause. So the zero of these shifts is unsure by about that much, and those from the blank were mostly more negative than the measured ones.", "threshold_shift_of_all_cells_V": {"mean": -0.857, "standard_error": 0.074, "cells": 128, "mean_from_the_stack_with_no_layer": -0.592}, "r2SCAN": {"vacuum_step_hafnia_less_silica_eV": -0.388, "slab_gap_eV": 4.094, "highest_filled_state_shares": {"O": 0.94, "Si": 0.0, "Hf": 0.04, "Gd": 0.02, "Ba": 0.0}, "lowest_empty_state_shares": {"O": 0.2, "Si": 0.0, "Hf": 0.78, "Gd": 0.02, "Ba": 0.0}, "threshold_shift_V": -0.588, "largest_force_left_eV_per_angstrom": 0.224, "dopants": {"Ba": {"effective_coordination_number": 5.64, "oxygen_bond_angstrom": 2.699, "share_of_its_oxygens_on_Si": 0.79, "share_of_its_oxygens_on_Hf": 0.29}, "Gd": {"effective_coordination_number": 5.45, "oxygen_bond_angstrom": 2.28, "share_of_its_oxygens_on_Si": 0.25, "share_of_its_oxygens_on_Hf": 0.82}}, "Si_O_Si_bridges": 43, "oxygens_on_one_Si": 10, "O_O_bonds": 0}, "structure_from_the_learned_potentials": {"cell_angstrom": [10.5, 10.5, 30.0], "elements": "O O O O O O Si O Si Si Si O O O O O Si Si Si O O O O O O Si Si Si O O O Si O O O O Si O O O O Si O O O O Si Si O O Si Si O O Si O O O O O Si Si Si Si O O O Si O O O Si O O Hf O O Hf O Hf O O O Hf O Hf O O O O Hf O Hf Hf Hf Hf O O O O O O Hf O O O Hf O Hf O O O O Hf O O Hf Hf O O O Hf O O Hf O Hf O O O Hf Hf O O O Hf Hf O O O O Hf O O Gd O O O O O O Gd O O O Gd Gd Gd Ba O O Gd Ba", "tags": "1011100110110100010100100110001000010111100100001000111100111110010101012111221222212211122121112112112221111211222212122112211221112212211122211111111111111111111", "positions_angstrom": [[9.534, 2.247, 12.785], [5.072, 6.774, 6.779], [4.598, 6.913, 10.276], [8.049, 2.339, 10.512], [0.557, 8.382, 12.451], [7.881, 7.636, 6.442], [1.552, 8.604, 6.784], [6.868, 8.109, 11.154], [3.255, 5.939, 10.027], [4.148, 9.952, 6.617], [7.095, 9.715, 11.266], [0.729, 5.827, 13.469], [2.979, 3.093, 6.686], [4.407, 0.799, 13.217], [3.766, 5.393, 8.509], [9.77, 1.144, 8.874], [4.413, 2.364, 6.918], [5.278, 2.211, 13.466], [8.202, 1.289, 9.278], [3.156, 4.904, 11.285], [1.189, 4.68, 8.268], [5.832, 3.13, 6.61], [2.964, 9.36, 11.916], [2.469, 7.542, 7.649], [9.342, 5.638, 5.721], [10.304, 7.087, 13.084], [4.102, 0.012, 11.807], [9.357, 4.074, 6.168], [6.7, 7.83, 8.634], [0.802, 9.751, 7.648], [1.606, 6.367, 9.932], [0.252, 5.694, 9.129], [4.373, 0.968, 6.07], [9.897, 6.681, 8.129], [2.63, 5.498, 6.186], [7.163, 5.801, 10.255], [3.447, 0.871, 9.071], [8.062, 4.289, 12.161], [0.791, 9.971, 10.312], [7.886, 10.065, 12.569], [9.112, 6.705, 12.01], [7.42, 2.819, 6.89], [1.883, 1.278, 8.888], [4.724, 3.458, 12.637], [0.444, 3.66, 6.08], [4.423, 2.023, 8.506], [1.805, 4.212, 6.811], [0.62, 0.262, 8.887], [7.71, 10.36, 9.871], [3.784, 10.035, 8.21], [9.432, 7.019, 6.589], [6.34, 7.835, 7.056], [5.833, 6.681, 16.17], [9.759, 4.988, 10.189], [6.236, 7.14, 10.059], [3.314, 8.158, 15.954], [8.34, 2.939, 5.482], [7.462, 1.465, 7.823], [6.848, 2.113, 13.061], [3.503, 1.026, 10.677], [5.122, 2.915, 16.593], [8.471, 5.486, 11.175], [3.369, 4.357, 12.862], [3.541, 6.37, 7.234], [8.438, 3.956, 7.566], [5.515, 10.151, 11.202], [2.795, 9.296, 5.912], [8.128, 2.652, 12.167], [5.598, 9.187, 6.492], [1.141, 0.504, 12.73], [0.24, 7.899, 6.045], [1.318, 9.676, 11.869], [7.75, 3.121, 22.5], [4.552, 1.529, 17.321], [0.929, 6.099, 20.606], [8.245, 7.846, 17.858], [7.749, 10.122, 22.501], [3.911, 1.367, 22.997], [9.642, 1.12, 15.939], [1.246, 6.616, 24.093], [7.793, 1.369, 24.458], [10.278, 6.618, 22.699], [10.277, 3.118, 22.701], [6.327, 3.31, 20.683], [2.54, 4.867, 24.469], [1.246, 3.116, 24.093], [6.266, 9.686, 19.226], [6.494, 6.591, 19.462], [3.716, 1.061, 20.792], [7.793, 4.868, 24.456], [6.5, 3.115, 24.087], [3.894, 8.459, 20.94], [9.163, 4.867, 22.985], [4.929, 0.752, 19.214], [3.957, 6.196, 15.806], [9.8, 8.578, 18.911], [0.1, 1.366, 24.513], [10.138, 2.698, 18.152], [10.474, 6.576, 18.935], [5.354, 1.366, 24.518], [9.141, 1.406, 20.942], [1.86, 1.002, 16.185], [1.246, 10.115, 24.093], [0.099, 4.868, 24.515], [2.5, 6.62, 22.511], [4.611, 4.805, 20.848], [10.054, 2.984, 20.091], [9.619, 4.97, 20.86], [7.851, 10.358, 20.355], [10.276, 10.116, 22.702], [5.048, 2.866, 19.266], [6.421, 1.329, 20.665], [5.024, 10.116, 22.706], [6.5, 6.615, 24.086], [2.541, 1.37, 24.47], [5.353, 8.365, 24.518], [6.207, 8.042, 17.609], [9.163, 1.367, 22.985], [1.07, 1.012, 19.568], [2.498, 3.121, 22.51], [7.751, 6.62, 22.5], [4.669, 6.788, 20.196], [1.173, 8.392, 20.134], [2.541, 8.369, 24.467], [3.913, 8.366, 22.996], [8.907, 8.616, 20.764], [0.177, 5.672, 15.502], [5.353, 4.866, 24.518], [7.792, 8.368, 24.455], [4.38, 7.36, 18.277], [2.273, 10.127, 20.371], [0.382, 0.774, 17.532], [0.099, 8.365, 24.515], [5.024, 3.116, 22.706], [5.875, 9.576, 16.406], [6.5, 10.115, 24.087], [9.164, 8.366, 22.985], [0.605, 9.23, 17.506], [2.713, 6.114, 19.587], [4.126, 4.211, 16.901], [5.025, 6.615, 22.704], [3.911, 4.866, 22.997], [2.498, 10.122, 22.511], [7.936, 3.623, 19.589], [0.746, 1.912, 14.364], [2.184, 3.325, 13.217], [9.049, 10.454, 18.711], [3.704, 5.489, 13.976], [6.665, 3.198, 16.803], [1.307, 4.075, 20.145], [3.329, 9.983, 18.607], [8.77, 3.146, 16.484], [4.943, 2.368, 15.035], [9.139, 5.282, 16.818], [9.708, 7.378, 14.594], [3.832, 10.306, 16.031], [2.244, 7.761, 17.942], [8.387, 5.712, 18.82], [0.947, 2.841, 11.067], [1.888, 5.993, 16.548], [10.462, 3.753, 15.196], [3.207, 3.996, 19.083], [8.217, 9.524, 14.928]]}, "structure_after_r2SCAN": {"cell_angstrom": [10.5, 10.5, 30.0], "elements": "O O O O O O Si O Si Si Si O O O O O Si Si Si O O O O O O Si Si Si O O O Si O O O O Si O O O O Si O O O O Si Si O O Si Si O O Si O O O O O Si Si Si Si O O O Si O O O Si O O Hf O O Hf O Hf O O O Hf O Hf O O O O Hf O Hf Hf Hf Hf O O O O O O Hf O O O Hf O Hf O O O O Hf O O Hf Hf O O O Hf O O Hf O Hf O O O Hf Hf O O O Hf Hf O O O O Hf O O Gd O O O O O O Gd O O O Gd Gd Gd Ba O O Gd Ba", "tags": "1011100110110100010100100110001000010111100100001000111100111110010101012111221222212211122121112112112221111211222212122112211221112212211122211111111111111111111", "positions_angstrom": [[9.59, 2.274, 12.578], [5.072, 6.774, 6.779], [4.573, 6.974, 10.223], [7.97, 2.387, 10.435], [0.585, 8.445, 12.374], [7.881, 7.636, 6.442], [1.552, 8.604, 6.784], [6.823, 8.126, 11.164], [3.245, 5.984, 9.997], [4.148, 9.952, 6.617], [7.125, 9.722, 11.254], [0.746, 5.881, 13.276], [2.979, 3.093, 6.686], [4.455, 0.823, 13.188], [3.766, 5.393, 8.509], [9.77, 1.144, 8.874], [4.413, 2.364, 6.918], [5.323, 2.274, 13.326], [8.202, 1.289, 9.278], [3.162, 4.924, 11.203], [1.189, 4.68, 8.268], [5.832, 3.13, 6.61], [3.03, 9.344, 11.878], [2.469, 7.542, 7.649], [9.342, 5.638, 5.721], [10.316, 7.143, 12.937], [4.141, 0.021, 11.78], [9.357, 4.074, 6.168], [6.7, 7.83, 8.634], [0.802, 9.751, 7.648], [1.594, 6.399, 9.903], [0.252, 5.694, 9.129], [4.373, 0.968, 6.07], [9.897, 6.681, 8.129], [2.63, 5.498, 6.186], [7.139, 5.818, 10.218], [3.447, 0.871, 9.071], [8.065, 4.332, 12.124], [0.837, 9.932, 10.264], [7.937, 10.079, 12.535], [9.128, 6.775, 11.855], [7.42, 2.819, 6.89], [1.883, 1.278, 8.888], [4.78, 3.454, 12.397], [0.444, 3.66, 6.08], [4.423, 2.023, 8.506], [1.805, 4.212, 6.811], [0.62, 0.262, 8.887], [7.751, 10.344, 9.854], [3.784, 10.035, 8.21], [9.432, 7.019, 6.589], [6.34, 7.835, 7.056], [5.845, 6.846, 15.931], [9.739, 4.96, 10.141], [6.218, 7.161, 10.055], [3.288, 8.282, 15.652], [8.34, 2.939, 5.482], [7.462, 1.465, 7.823], [6.904, 2.137, 12.994], [3.51, 1.032, 10.67], [5.071, 3.078, 16.409], [8.466, 5.511, 11.113], [3.463, 4.387, 12.754], [3.541, 6.37, 7.234], [8.438, 3.956, 7.566], [5.563, 10.224, 11.163], [2.795, 9.296, 5.912], [8.152, 2.694, 12.072], [5.598, 9.187, 6.492], [1.267, 0.562, 12.614], [0.24, 7.899, 6.045], [1.388, 9.701, 11.809], [7.624, 3.316, 22.175], [4.501, 1.662, 17.059], [0.795, 6.32, 20.32], [8.148, 8.044, 17.554], [7.624, 10.318, 22.176], [3.785, 1.563, 22.672], [9.616, 1.237, 15.724], [1.12, 6.812, 23.767], [7.668, 1.565, 24.132], [10.152, 6.814, 22.373], [10.151, 3.314, 22.375], [6.179, 3.472, 20.388], [2.415, 5.062, 24.143], [1.12, 3.312, 23.768], [6.169, 9.868, 18.931], [6.393, 6.854, 19.192], [3.603, 1.242, 20.5], [7.667, 5.064, 24.13], [6.375, 3.311, 23.762], [3.787, 8.643, 20.62], [9.038, 5.063, 22.66], [4.82, 0.915, 18.938], [3.984, 6.345, 15.618], [9.695, 8.756, 18.647], [-0.026, 1.562, 24.188], [10.05, 2.833, 17.93], [10.373, 6.778, 18.632], [5.228, 1.561, 24.193], [9.028, 1.592, 20.632], [1.829, 1.136, 16.063], [1.121, 10.311, 23.768], [-0.027, 5.063, 24.189], [2.374, 6.816, 22.186], [4.519, 5.0, 20.54], [9.868, 3.222, 19.842], [9.468, 5.2, 20.565], [7.737, 10.548, 20.054], [10.15, 10.312, 22.376], [4.913, 3.039, 18.976], [6.311, 1.509, 20.36], [4.898, 10.312, 22.38], [6.374, 6.811, 23.761], [2.415, 1.566, 24.144], [5.227, 8.561, 24.193], [6.114, 8.211, 17.372], [9.038, 1.563, 22.66], [1.003, 1.102, 19.303], [2.373, 3.317, 22.185], [7.625, 6.816, 22.175], [4.562, 6.964, 19.905], [1.038, 8.569, 19.872], [2.415, 8.564, 24.142], [3.787, 8.562, 22.67], [8.779, 8.803, 20.468], [0.176, 5.743, 15.305], [5.227, 5.062, 24.193], [7.667, 8.564, 24.13], [4.292, 7.397, 17.946], [2.214, 10.251, 20.086], [0.317, 0.922, 17.348], [-0.027, 8.561, 24.19], [4.898, 3.312, 22.38], [5.845, 9.732, 16.149], [6.375, 10.311, 23.762], [9.038, 8.562, 22.66], [0.466, 9.387, 17.22], [2.586, 6.328, 19.363], [4.073, 4.373, 16.654], [4.899, 6.811, 22.378], [3.785, 5.062, 22.672], [2.373, 10.318, 22.186], [7.813, 3.792, 19.334], [0.779, 1.992, 14.249], [2.29, 3.366, 13.149], [8.945, 10.623, 18.431], [3.841, 5.547, 13.806], [6.602, 3.376, 16.649], [1.126, 4.298, 19.849], [3.268, 10.112, 18.335], [8.701, 3.256, 16.225], [4.936, 2.566, 14.843], [9.104, 5.412, 16.544], [9.713, 7.424, 14.433], [3.822, 10.458, 15.67], [2.143, 7.923, 17.632], [8.271, 5.887, 18.518], [1.056, 2.9, 10.999], [1.888, 6.076, 16.319], [10.426, 3.86, 14.948], [3.05, 4.21, 18.778], [8.287, 9.577, 14.921]]}, "run_times": ["melt and quench of 2 cells with the learned potential PET-MAD, 64 runs (163 atoms): 2,073 to 5,103 s each on 4 vCPUs (AMD EPYC, Intel Xeon).", "r²SCAN relaxation in VASP, 128 runs (163 atoms): 1,079 to 4,768 s each on 16 vCPUs (AMD EPYC, Intel Xeon).", "HSE06 single point in VASP, 4 runs (163 atoms): 1,829 to 2,457 s each on 16 vCPUs (AMD EPYC, Intel Xeon)."]}